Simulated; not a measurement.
{"formula": "CaZnGeO4", "space_group": "Cmcm", "property": "phonon spectrum", "method": {"name": "harmonic phonons by finite displacements in r²SCAN", "program": "The DFT code for the forces and phonopy 4.13 for the interpolation, with our own scripts for the force constants and sums", "known_error": "In our tests of r²SCAN on insulators without moments, the highest optical frequency at Γ, without any longitudinal shift, was typically 1.3% from the measured one (91 crystals) and the entropy at 298 K 1.2% (62), with nine in ten within about 6 and 4%, but one soft polar mode was 30% too low."}, "notes": ["The force constants are from frozen waves at 6 distinct wavevectors, on a superlattice that is at least 11 Å across.", "The LO–TO splitting is from Born charges and ε∞ found by perturbation theory with r²SCAN.", "The optical frequencies at Γ are without the shift of the longitudinal modes.", "The sums over the modes are given whether or not the crystal survives to each temperature, and leave out anharmonicity and thermal expansion.", "An instability between the calculated wavevectors could be missed, as could a weak one to a uniform strain.", "The Debye temperature is that of a Debye spectrum with the same mean frequency, and can lie far from the usual one, which rests on the sound waves.", "The dispersion's lines are in the reciprocal axes of the conventional cell, and run from Γ up to the wave that doubles the primitive cell. A point with * is interpolated, which is least sure for the lowest branches, and can make a real mode imaginary. At ζ = 0 the longitudinal modes have their shift for that direction.", "Wavevectors q are in the reciprocal axes of the conventional cell. After ≡ comes the shortest equivalent one.", "The remaining notes are on the crystal's structure and ground state.", "The gap in r²SCAN is typically 20 to 30% too narrow, by our tests."], "values": {"has_imaginary_modes": false, "highest_frequency_cm-1": 808, "optical_frequencies_at_gamma_cm-1": [55, 100, 123, 137, 141, 142, 163, 187, 193, 196, 230, 253, 254, 254, 265, 270, 273, 309, 324, 327, 332, 358, 373, 384, 412, 434, 437, 451, 465, 500, 508, 656, 664, 713, 721, 727, 727, 757, 774], "highest_longitudinal_frequency_at_gamma_cm-1": 808, "frequencies_at_zone_boundary_cm-1": {"q = (1, 0, 0) ≡ (0, 1, 0)": [29, 64, 88, 96, 102, 121, 122, 128, 133, 153, 162, 169, 212, 229, 238, 245, 246, 248, 282, 299, 303, 316, 348, 355, 367, 382, 385, 400, 421, 444, 471, 486, 505, 552, 658, 666, 716, 721, 746, 756, 756, 777], "q = (1/2, 1/2, 0)": [67, 68, 92, 107, 118, 119, 121, 127, 137, 166, 177, 192, 221, 222, 238, 244, 257, 271, 285, 289, 293, 328, 344, 350, 368, 389, 394, 404, 410, 456, 467, 470, 494, 532, 664, 710, 715, 719, 722, 746, 765, 776], "q = (0, 0, 1/2)": [74, 74, 80, 80, 120, 120, 169, 169, 174, 174, 179, 179, 230, 230, 253, 253, 254, 254, 275, 275, 276, 276, 341, 341, 369, 369, 386, 386, 435, 435, 497, 497, 509, 509, 660, 660, 716, 716, 749, 749, 796, 796], "q = (1, 0, 1/2) ≡ (0, 1, 1/2)": [86, 86, 94, 94, 110, 110, 158, 158, 173, 173, 183, 183, 221, 221, 222, 222, 257, 257, 290, 290, 304, 304, 346, 346, 367, 367, 370, 370, 422, 422, 478, 478, 541, 541, 662, 662, 735, 735, 751, 751, 763, 763], "q = (1/2, 1/2, 1/2)": [96, 96, 112, 112, 138, 138, 153, 153, 178, 178, 196, 196, 214, 214, 254, 254, 259, 259, 272, 272, 276, 276, 357, 357, 363, 363, 394, 394, 414, 414, 489, 489, 516, 516, 688, 688, 712, 712, 755, 755, 770, 770]}, "dispersion_cm-1": {"(ζ, 0, 0)": {"ζ = 0": [0, 0, 0, 55, 100, 137, 139, 141, 142, 163, 187, 193, 226, 230, 253, 254, 254, 265, 270, 273, 319, 324, 327, 358, 373, 384, 408, 412, 434, 437, 451, 465, 500, 508, 664, 713, 721, 727, 727, 751, 757, 774], "ζ = 1/2*": [62, 65, 70, 97, 104, 121, 128, 139, 156, 157, 166, 217, 224, 230, 235, 236, 263, 269, 276, 280, 298, 328, 343, 356, 371, 380, 385, 416, 421, 447, 459, 472, 491, 533, 663, 703, 714, 723, 731, 755, 763, 767], "ζ = 1": [29, 64, 88, 96, 102, 121, 122, 128, 133, 153, 162, 169, 212, 229, 238, 245, 246, 248, 282, 299, 303, 316, 348, 355, 367, 382, 385, 400, 421, 444, 471, 486, 505, 552, 658, 666, 716, 721, 746, 756, 756, 777]}, "(0, ζ, 0)": {"ζ = 0": [0, 0, 0, 55, 100, 123, 137, 141, 142, 163, 187, 193, 196, 230, 253, 254, 254, 270, 273, 294, 309, 324, 332, 332, 358, 373, 384, 412, 437, 451, 465, 485, 508, 560, 656, 664, 713, 727, 727, 746, 757, 804], "ζ = 1/2*": [18, 41, 70, 100, 111, 120, 129, 146, 148, 152, 156, 183, 190, 204, 240, 247, 258, 275, 283, 295, 314, 316, 339, 342, 359, 380, 383, 413, 416, 449, 481, 488, 495, 557, 656, 666, 715, 724, 733, 750, 758, 793], "ζ = 1": [29, 64, 88, 96, 102, 121, 122, 128, 133, 153, 162, 169, 212, 229, 238, 245, 246, 248, 282, 299, 303, 316, 348, 355, 367, 382, 385, 400, 421, 444, 471, 486, 505, 552, 658, 666, 716, 721, 746, 756, 756, 777]}, "(0, 0, ζ)": {"ζ = 0": [0, 0, 0, 55, 100, 123, 137, 141, 142, 163, 187, 193, 196, 230, 253, 254, 254, 265, 270, 287, 309, 324, 327, 332, 373, 384, 397, 412, 434, 437, 465, 498, 500, 508, 656, 664, 721, 727, 727, 757, 774, 808], "ζ = 1/4*": [37, 38, 97, 97, 115, 117, 122, 134, 153, 169, 187, 203, 222, 229, 234, 254, 259, 262, 270, 275, 300, 311, 319, 350, 364, 380, 389, 404, 420, 445, 482, 498, 503, 511, 657, 662, 714, 723, 738, 756, 781, 806], "ζ = 1/2": [74, 74, 80, 80, 120, 120, 169, 169, 174, 174, 179, 179, 230, 230, 253, 253, 254, 254, 275, 275, 276, 276, 341, 341, 369, 369, 386, 386, 435, 435, 497, 497, 509, 509, 660, 660, 716, 716, 749, 749, 796, 796]}}, "density_of_states": {"bin_width_cm-1": 50, "percent_of_modes": [1, 7, 11, 9, 11, 11, 6, 11, 5, 6, 4, 0, 0, 4, 7, 7, 0]}, "mean_frequency_cm-1": 359, "mean_frequency_by_element_cm-1": {"Ca": 238, "Zn": 175, "Ge": 294, "O": 451}, "debye_temperature_of_the_mean_frequency_K": 688, "widest_gap_cm-1": 95, "branch_groups": [{"branches": 34, "range_cm-1": [0, 560], "kinetic_energy_percent": {"O": 50, "Ca": 18, "Zn": 18, "Ge": 15}}, {"branches": 8, "range_cm-1": [655, 808], "kinetic_energy_percent": {"O": 87, "Ge": 12}}], "zero_point_energy_meV_per_atom": 66.7, "vibrational_free_energy_meV_per_atom": {"50 K": 67, "100 K": 65, "200 K": 56, "298 K": 39, "600 K": -49, "1000 K": -220}, "vibrational_entropy_J_per_K_mol_atoms": {"50 K": 1.3, "100 K": 5.0, "200 K": 13.0, "298 K": 19.9, "600 K": 34.8, "1000 K": 46.9}, "isochoric_heat_capacity_J_per_K_mol_atoms": {"50 K": 3.0, "100 K": 8.1, "200 K": 15.3, "298 K": 19.0, "600 K": 23.1, "1000 K": 24.2}, "isochoric_specific_heat_at_298_K_J_per_g_K": 0.55, "mean_on_site_force_constant_N_per_m": {"Ca": 154, "Zn": 164, "Ge": 568, "O": 232}, "rms_displacement_along_one_axis_at_298_K_Å": {"Ca": 0.081, "Zn": 0.095, "Ge": 0.072, "O": 0.089}, "rms_displacement_along_one_axis_at_0_K_Å": {"Ca": 0.046, "Zn": 0.045, "Ge": 0.036, "O": 0.057}, "rms_displacement_by_axis_at_298_K_Å": {"Ca": {"a": 0.083, "b": 0.085, "c": 0.075}, "Zn": {"a": 0.111, "b": 0.081, "c": 0.089}, "Ge": {"a": 0.072, "b": 0.069, "c": 0.076}, "O": {"a": 0.097, "b": 0.084, "c": 0.087}}}, "structure": {"cell": {"a": 6.075, "b": 9.252, "c": 6.37}, "sites": [["Ca", "4a", 0, 0, 0], ["Zn", "4c", 0, 0.3435, 0.25], ["Ge", "4c", 0, 0.6414, 0.25], ["O", "8f", 0, 0.2516, 0.5232], ["O", "8g", 0.2205, 0.5146, 0.25]], "relaxed_in": "r²SCAN", "starting_structure": "a calculated one from the Alexandria database"}, "ground_state": {"method": "r²SCAN", "program": "dft", "energy_above_hull_meV_per_atom": 36, "magnetic_order": "none"}, "notes_on_the_results": {"notes": ["The zone's boundary is listed only where a wave doubles the cell. The softest mode there has 38% of its kinetic energy on Zn, 31% on Ge and 24% on O, and moves the atoms mostly along c."]}, "run_times": {"this_property": ["r²SCAN single point (14 atoms, 128 k-points): 19 s on 4 vCPUs (AMD EPYC).", "r²SCAN single point, 63 runs: from 8 s (14 atoms, 128 k-points) to 20 s (28 atoms, 64 k-points) on 16 vCPUs (AMD EPYC), summing to 15 min.", "r²SCAN DFPT permittivity and Born charges with their ground state (14 atoms, 48 k-points, further k-points of its own for the field's response): 17 s on 16 vCPUs (AMD EPYC).", "phonopy, phonon spectrum and thermal properties from given force constants (14 atoms): 4 s on 4 vCPUs (AMD EPYC).", "phonopy, phonon density of states from given force constants (14 atoms): 2 s on 4 vCPUs (AMD EPYC).", "phonopy, phonon dispersion from given force constants (14 atoms): 2 s on 4 vCPUs (AMD EPYC).", "Together these used 4.1 vCPU-hours."]}}